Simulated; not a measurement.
{"formula": "Pd3TiSe4", "space_group": "P-43m", "property": "electric field gradients and quadrupole couplings", "method": {"name": "r²SCAN+rVV10", "program": "dft", "known_error": "In our tests on 74 crystals, 83 quadrupole couplings of various elements lay typically 10% from the measured ones, and within 25% four times in five, though small ones can be far off."}, "notes": ["The gradients are for atoms at rest. Vzz is the tensor's principal value of largest size."], "structure": {"cell": {"a": 5.749}, "sites": [["Pd", "3c", 0, 0.5, 0.5], ["Ti", "1b", 0.5, 0.5, 0.5], ["Se", "4e", 0.253, 0.253, 0.253]], "relaxed_in": "r²SCAN+rVV10", "starting_structure": "a calculated one from the Alexandria database"}, "values": {"sites": {"Pd": {"Vzz_1e21_V_per_m2": null}, "Ti": {"Vzz_1e21_V_per_m2": 0.0}, "Se": {"Vzz_1e21_V_per_m2": -22.1, "asymmetry": 0.0, "Vzz_axis": "along ⟨111⟩ (towards a neighbouring Ti)"}}}, "ground_state": {"method": "r²SCAN+rVV10", "program": "dft", "energy_above_hull_meV_per_atom": 161, "magnetic_order": "none"}, "notes_on_the_results": {"notes": ["In 10²¹ V/m², Vzz comes out as −0.78 (asymmetry 0.00) at Pd. That isn't given as a value, since it's what is left of large parts that cancel, on which our codes have disagreed.", "Among the atoms of Se, Vzz lies along 4 different directions.", "By Löwdin's projections, Se's p orbital along the axis of Vzz holds 1.58 electrons, and the two across it 1.41 each on average. These counts move charge from anions to cations, so they compare only between sites with like neighbours, and to about 0.03 electron. In our tests an imbalance of under 0.2 electron followed the gradient poorly."]}, "run_times": {"this_property": ["r²SCAN+rVV10 single point with electric field gradients (8 atoms, 2,000 k-points): 13 s on 16 vCPUs (AMD EPYC).", "r²SCAN+rVV10 single point with electric field gradients (8 atoms, 11×11×11 k-mesh): 16 s on 4 vCPUs (AMD EPYC).", "r²SCAN+rVV10 single point (8 atoms, 500 k-points): 16 s on 4 vCPUs (AMD EPYC).", "Together these used 5.6 vCPU-minutes."]}}